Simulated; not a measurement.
{"formula": "Y2P", "space_group": "P-3m1", "property": "magnetic ground state among collinear orders", "method": {"name": "r²SCAN+rVV10", "program": "dft", "known_error": "On metals with no moment on V to Ni or in an f shell in our tests, it told rightly whether a magnet has a net moment or is an antiferromagnet in 4 of 7, gave moments to 7 of 18 that have no magnetic order, and made weak magnets' moments several times too large. Its competing phases and elements may have used any of our builds. Put on one zero, their energies agreed within 0.13 meV per atom in nine of ten, but about one magnetic run in fifty ended in another state."}, "notes": ["The moments are spins alone, and a site's is that within a sphere whose radius is about 0.4 of its atom's shortest bond."], "caution": "Some of these results are doubtful; see the notes after them.", "structure": {"cell": {"a": 3.907, "c": 6.315}, "sites": [["Y", "2d", "1/3", "2/3", 0.2508], ["P", "1a", 0, 0, 0]], "relaxed_in": "r²SCAN+rVV10", "starting_structure": "a calculated one from the Alexandria database"}, "values": {"magnetic_order": "antiferromagnetic", "kind_of_order_is_decided_in_this_method": true, "net_moment_μB_per_formula_unit": 0.0, "site_moments_μB": {"Y": [0.07, -0.07]}, "list_of_orders": [{"order": "the ground state's order", "energy_meV_per_magnetic_atom": -30}, {"order": "parallel spins", "energy_meV_per_magnetic_atom": 0}, {"order": "no moments", "energy_meV_per_magnetic_atom": 47}]}, "ground_state": {"method": "r²SCAN+rVV10", "program": "dft", "energy_above_hull_meV_per_atom": 66}, "notes_on_the_results": {"notes": ["By their coarse meshes of k-points, the list's energies can be several meV off.", "Spins are opposed in all of the Y–Y pairs at 3.87 Å and in all at 3.89 Å. The spins form alternating (001) layers, 3.2 Å apart. Only some starts reach its moments, and DFT often gives such a metal moments that the real one lacks, so this one's may not be real.", "This is the lowest state found from seven collinear starts. The list's distances and energies, per Y, are from rougher runs with fewer k-points, on the structure relaxed from parallel spins. With the two compared states relaxed and with the full k-points, this state lies 37 meV per Y below parallel spins. Most of the moment lies outside the spheres of the atoms that count as magnetic, so these energies aren't couplings between those atoms' spins. The list leaves out further states, from −21 up."]}}